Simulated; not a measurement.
{"material": "amorphous In₆₄Ge₃₀Sn₆ oxide", "nominal_atomic_percent": {"Ge": 11.19, "In": 23.88, "O": 62.69, "Sn": 2.24}, "how_its_cells_were_made": "The learned potential PET-MAD-S 1.6 cooled 6 melts of about 100 atoms (starting temperature 3500 to 3900 K) at 77 to 86 K/ps, with its pressure corrected to DFT's, to 45% of their starting temperature, and then to 300 K in a few ps. VASP, in r²SCAN+rVV10 without spin, then relaxed each glass's atoms and volume at 0 K. Springs kept the hot anions from pairing. So fast a quench leaves more disorder than a real glass has, and the composition may really crystallise or unmix.", "cell": "Number 6 of 6. One cell's values scatter about the glass's.", "atoms_in_the_cell": {"Ge": 11, "In": 24, "O": 62, "Sn": 2}, "structure": {"method": "A learned potential's quench, last relaxed in r²SCAN+rVV10 by our DFT code.", "cubic_cell_side_angstrom": 10.909, "positions_angstrom": {"Ge": [[10.02, 6.45, 6.1], [7.47, 4.05, 8.71], [7.87, 1.22, 10.13], [7.61, 2.41, 5.85], [7.02, 6.84, 10.78], [0.07, 10.14, 4.12], [5.86, 10.8, 2.75], [3.57, 5.57, 3.9], [3.27, 1.26, 2.3], [1.63, 8.56, 6.92], [10.82, 1.47, 10.42]], "In": [[5.29, 0.78, 8.33], [7.2, 9.06, 8.52], [10.52, 3.5, 7.81], [8.92, 4.92, 3.51], [1.35, 9.32, 1.02], [1.17, 2.26, 4.88], [6.46, 7.35, 2.78], [2.16, 1.11, 7.63], [2.25, 5.22, 6.51], [4.42, 2.47, 5.62], [7.98, 10.03, 4.94], [3.11, 8.84, 3.59], [9.2, 4.9, 0.31], [2.7, 3.4, 9.85], [3.73, 6.13, 0.96], [6.2, 3.77, 2.83], [0.78, 6.67, 3.08], [10.03, 10.89, 7.27], [9.03, 1.82, 2.71], [4.51, 7.33, 8.47], [6.47, 5.85, 6.12], [1.47, 6.33, 9.6], [8.49, 9.54, 1.66], [4.78, 9.47, 6.2]], "O": [[1.59, 4.59, 8.42], [6.88, 2.58, 9.64], [5.04, 1.31, 2.03], [6.46, 7.25, 9.1], [8.04, 8.42, 10.61], [4.8, 9.48, 8.37], [4.21, 4.76, 5.35], [6.84, 10.9, 9.47], [9.32, 9.34, 8.49], [8.49, 0.87, 6.06], [10.28, 8.56, 1.14], [7.96, 8.55, 3.51], [1.18, 10.1, 7.67], [2.04, 4.83, 3.12], [8.06, 3.61, 1.94], [8.78, 3.05, 4.52], [1.02, 2.17, 9.26], [0.11, 2.63, 3.2], [6.12, 4.74, 7.81], [6.13, 2.0, 6.88], [10.52, 5.17, 2.0], [3.63, 6.01, 9.82], [10.0, 6.51, 4.32], [4.46, 4.74, 2.42], [0.2, 1.74, 6.78], [5.55, 7.09, 0.85], [1.2, 8.37, 10.01], [2.47, 3.01, 6.35], [9.45, 1.2, 9.26], [0.94, 8.8, 3.37], [6.21, 2.8, 4.61], [9.23, 3.97, 9.33], [2.24, 6.52, 4.81], [0.34, 10.85, 0.07], [5.08, 7.32, 6.45], [1.93, 4.77, 0.32], [10.0, 9.65, 5.49], [3.93, 0.57, 6.59], [3.67, 1.85, 9.02], [7.99, 6.45, 1.43], [7.27, 5.12, 10.28], [8.35, 0.78, 0.84], [7.3, 0.55, 3.49], [2.47, 7.2, 7.74], [10.27, 6.35, 9.94], [10.47, 2.79, 0.62], [2.76, 9.03, 5.67], [3.14, 2.1, 3.83], [6.83, 9.61, 6.55], [0.05, 4.92, 6.28], [6.31, 9.57, 1.63], [0.13, 7.65, 6.84], [8.35, 3.48, 7.11], [6.93, 5.57, 4.02], [1.34, 0.24, 4.63], [9.85, 10.79, 2.94], [4.43, 7.14, 3.47], [2.84, 10.45, 2.08], [8.42, 6.51, 6.69], [2.43, 2.25, 1.1], [2.34, 7.5, 1.76], [4.89, 10.01, 4.04]], "Sn": [[1.07, 3.66, 1.79], [10.06, 8.32, 10.05]]}}, "density": {"method": "The volume that VASP's r²SCAN+rVV10 gave after the learned potential's quench.", "known_error": "It was 4% from the measured density (root mean square) in 45 oxide glasses and dense films.", "g_per_cm3": 6.12}, "thermal_conductivity": {"method": "Calculated by the harmonic theory of Allen and Feldman, in r²SCAN+rVV10 without spin, by our plane-wave PAW DFT code. That relaxed the cell's atoms again at its volume, to 0.003 eV/Å, and found its force constants by perturbation theory, at 500 eV and Γ. They were interpolated to 4×4×4 wavevectors, with the long-ranged forces of the Born charges. A mode's diffusivity sums its couplings to the others by the heat flux, and we gave that sum's delta function a Gaussian's standard deviation of 1.1 meV, which is four spacings of the lower half of the modes. The modes have Bose–Einstein statistics, and the structure is frozen at every temperature. Anharmonicity, the long free paths of sound waves, any electrons' heat and a film's interfaces are left out.", "known_error": "It usually reads low, and it failed its check on films. For about 55 bulk oxide glasses at room temperature, it gave a median 0.8 of the measured value, and 0.65 to 1.1 for eight in ten. About a quarter of those were measured as diffusivities, which we multiplied by our own heat capacities. For 19 oxide and nitride films the median was 0.8 too, but that range was 0.5 to 1.6, and it predicted the changes between one laboratory's films no better than assuming none. In–Zn and In–Ga–Zn oxides read 0.45 to 0.75, and no oxide of Hf or Zr could be checked. Other temperatures are nearly unchecked, and the cold values can be much lower still, as Si₃N₄'s was at 100 K.", "at_300_k_w_per_m_k": 0.717, "along_x_y_and_z_at_300_k_w_per_m_k": [0.75, 0.728, 0.674], "by_temperature_w_per_m_k": {"100 K": 0.413, "150 K": 0.537, "200 K": 0.62, "250 K": 0.678, "300 K": 0.717, "400 K": 0.766, "500 K": 0.793, "600 K": 0.809}}, "dielectric_response": {"method": "Perturbation theory in r²SCAN+rVV10 by our DFT code, on a shifted 2×2×2 mesh, with the ions' part from the harmonic modes at Γ. One soft mode can dominate that part in a cell.", "known_error": "These weren't themselves checked against measurements. In 356 oxide cells both constants were a median 2% above those of a method in VASP, whose static constant erred by about 25% against measured oxides. That one was 1.6 to 1.8 times too high for five of nine films with much La or Zr, and only 0.4 to 0.6 of the four highest measured constants, those of Nb₂O₅, SrTa₂O₆, LaLuO₃ and a bismuth borate.", "electronic_dielectric_constant": 4.04, "static_dielectric_constant": 13.9, "mean_born_charges_e": {"Ge": 3.52, "In": 3.3, "O": -2.02, "Sn": 3.88}}, "run_times": ["r²SCAN+rVV10 relaxation, perturbation theory with a field and Allen–Feldman sums in our DFT code (99 atoms): 711 s on 16 vCPUs (AMD EPYC)."]}